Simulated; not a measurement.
{"formula": "LaTaO4", "space_group": "Cmc2_1", "property": "point defect", "of": {"defect": "V on Ta's site"}, "method": {"name": "HSE06 supercell at one k-point, with the atoms relaxed from where r²SCAN left them after a search in PBEsol, and corrected for its size", "program": "VASP 6.6.1, with our DFT code for the band gap and the permittivities, and pydefect 0.10.1 for the correction", "known_error": "Twelve levels of V to Ni in five semiconductors, none an oxide or halide, lay 0.2 eV too near the valence band on average and up to 0.75; those tests had no relaxation in the hybrid."}, "notes": ["Charges from +4 to −4 were calculated, in a supercell of 60 atoms whose images lie 9.5 Å apart. There, at one mean-value k-point, away from Γ, VASP relaxed 75 defect structures with PBEsol, and then, with r²SCAN, the best at each charge that the defect held. A relaxation stops, often at its first step in the second functional, once it is predicted to gain under 4 meV more in the first or 8 meV in the second, and that gain is counted. One that runs out of steps may have up to 50 meV left. The size correction (after Kumagai and Oba) uses a static permittivity of 27 to 67 by axis.", "Where V has a partly filled d or f shell, its levels are less sure, since its starting structures and spins are r²SCAN's, and a hybrid too can misplace such a shell.", "An electron that might trap itself beside it wasn't sought. This V has no valence electron left to give once the defect's charge is 0, so at +2 the further holes are on the host's atoms, some of which may have formed a new bond. Only the nearest neighbours are listed, so longer bonds may be left out.", "The remaining notes are on the crystal's structure and ground state.", "In a wide-gap oxide of Ti, V, Nb, Ta, Mo or W, the gap in r²SCAN is typically 0 to 15% below the measured edge of absorption, by our tests."], "caution": "Some of these results are doubtful; see the notes after them.", "values": {"host_band_gap_eV": 4.96}, "structure": {"cell": {"a": 3.952, "b": 14.707, "c": 5.649}, "sites": [["La", "4a", 0, 0.1712, 0], ["Ta", "4a", 0, 0.4148, 0.0473], ["O", "4a", 0, 0.0865, 0.5801], ["O", "4a", 0, 0.301, 0.2536], ["O", "4a", 0, 0.3367, 0.7804], ["O", "4a", 0, 0.4692, 0.3901]], "relaxed_in": "r²SCAN", "starting_structure": "a measured one from the Crystallography Open Database"}, "ground_state": {"method": "r²SCAN", "program": "our DFT code", "energy_above_hull_meV_per_atom": 0, "magnetic_order": "none"}, "notes_on_the_results": {"notes": ["The perfect crystal gains by a distortion that a defect or a carrier set off in the larger supercell, so it is probably unstable at 0 K, and these numbers are for the undistorted form.", "VASP then relaxed the perfect cell and ten of the defect's structures in HSE06, on the same lattice. The perfect cell's atoms moved by up to 0.02 Å, which gained 0.05 eV, and the defect's structures were given the same moves beforehand. The valence-band top is the perfect cell's highest level, moved by r²SCAN's step from its k-point to the true top. The gap of 4.96 eV is HSE06's by our DFT code on r²SCAN's structure, plus the 0.05 eV by which relaxing widened it at the cell's k-point. These values leave out spin–orbit coupling, which narrows the ground state's gap by 0.05 eV.", "With r²SCAN, VASP also ran the states that are stable or nearly so in a larger supercell, of 120 atoms whose images lie 12.3 Å apart, but at a charge of +2, a distortion arises there by which the perfect crystal itself gains 0.06 eV. So they all keep the first cell's energies, of which that state's is less sure than usual.", "As the Fermi level rises through the gap, the defect's charge goes from +4 to +3, then +2, then 0, then −1, then −2, then −3. (+4/+3) lies 0.45 eV above the valence-band top and 4.52 eV below the conduction-band bottom. (+3/+2) lies 1.05 eV above the valence-band top and 3.91 eV below the conduction-band bottom. (+2/0) lies 1.31 eV above the valence-band top and 3.65 eV below the conduction-band bottom. It takes more than one electron at once (negative U), and there the charge +1 lies 0.47 eV higher. (0/−1) lies 2.43 eV above the valence-band top and 2.53 eV below the conduction-band bottom. (−1/−2) lies 3.24 eV above the valence-band top and 1.72 eV below the conduction-band bottom. (−2/−3) lies 4.59 eV above the valence-band top and 0.37 eV below the conduction-band bottom.", "Counting from the valence-band top, the study from r²SCAN's energies, in HSE06's gap of 4.91 eV on r²SCAN's structure, has (+4/+3) at 0.27 eV; (+3/+2) at 0.95 eV; (+2/0) at 1.19 eV; (0/−1) at 2.91 eV; (−1/−2) at 3.55 eV; (−2/−3) at 4.47 eV.", "At a charge of 0, it has 6 O at 1.69 to 2.18 Å, where Ta had 6 O at 1.89 to 2.09 Å. At a charge of −1, with one unpaired electron and 90% of the atoms' spin on one V, it has 6 O at 1.73 to 2.11 Å, where Ta had 6 O at 1.89 to 2.09 Å. At a charge of −2, with two unpaired electrons and 94% of the atoms' spin on one V, it has 6 O at 1.95 to 2.07 Å, where Ta had 6 O at 1.89 to 2.09 Å. At a charge of +2, it has 6 O at 1.68 to 2.25 Å, where Ta had 6 O at 1.89 to 2.09 Å, and lies 0.4 Å off the site, and one O atom has moved 1.2 Å off its site. At a charge of −3, with three unpaired electrons and 89% of the atoms' spin on one V, it has 6 O at 2.06 to 2.14 Å, where Ta had 6 O at 1.89 to 2.09 Å.", "In HSE06 some of the charge is in a band at a charge of −4, so that state is left out.", "The defect's own relaxation in HSE06 gained 0.09 eV at +4, 0.10 eV at +3, 0.05 eV at +2, 0.04 eV at +1, 0.04 eV at 0, 0.02 eV at −1, 0.02 eV at −2 and 0.07 eV at −3.", "At a charge of 0 the defect can capture an electron from the conduction-band bottom, which frees 2.53 eV. The atoms then move, by 2.9 amu^½ Å in mass-weighted distance, and give 1.29 eV to phonons, so the emission peaks at 1.24 eV. Of that relaxation, 0.43 eV is the correction for the cell's size, mostly for the ions' polarisation beyond it. The motion and its forces are only those within the cell. By the forces that set off that motion, the phonons' mean energy is 86 meV, and so the Huang–Rhys factor is 15. That makes the band 0.78 eV wide at half its height in the cold, and 0.81 eV at 300 K. The two states' parabolas cross 0.30 eV up, which is the classical barrier to capture without light. Any error in HSE06's gap passes into these energies. Stiff modes rule the phonons' mean energy, so the Huang–Rhys factor is a lower bound. This isn't the light of a transition within V's own d or f shells, which wasn't calculated. In our one test, HSE06 put the emission of C in GaN 0.6 eV too low.", "In the study in r²SCAN, but for the move of the valence-band top to HSE06's, the last hole at a charge of +4, +3 and +2 is bound hardly more deeply, if at all, than one that traps itself in the perfect crystal, which gains 0.67 eV with its self-interaction avoided. So it may belong or pass to the host, and those charges may not be stable. In such a compound of Ta, HSE06's gap may be too wide as well as too narrow, and the levels' depths err with it.", "Another form of this crystal is 5 meV per atom lower, so this one may be unstable to a distortion that this supercell can't hold."]}, "run_times": {"this_property": ["Our DFT code, HSE06 single point with band energies (12 atoms, 36 k-points, bands at 6 k-points): 65 s on 16 vCPUs (AMD EPYC).", "Our DFT code, r²SCAN single point with band energies (12 atoms, 135 k-points, bands at 4 k-points): 10 s on 4 vCPUs (AMD EPYC).", "Our DFT code, r²SCAN DFPT Γ-point phonons, permittivity and Born charges with their ground state (12 atoms, 48 k-points, further k-points of its own for the field's response): 23 s on 16 vCPUs (AMD EPYC).", "pydefect, finite-size charge corrections, 106 runs: 2 to 6 s each on 4 vCPUs, summing to 4.8 min.", "Its runs, timed or not, include those on the perfect crystal, and the semilocal search for the defect's structures."]}}